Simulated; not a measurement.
{"formula": "Pd3Au", "space_group": "Pm-3m", "property": "magnetocrystalline anisotropy and orbital moments", "method": {"name": "r²SCAN with spin–orbit coupling, by second variation with a local stand-in for r²SCAN's exchange–correlation kernel in the spins' response", "program": "dft", "known_error": "We haven't tested its orbital moments against measurements."}, "notes": ["Orbital moments are means over a site's atoms, within atomic spheres, in second variation, and positive where parallel to the atom's spin.", "The finest k-mesh has 686 points, with 47 empty bands and a smearing of 0.1 eV."], "caution": "The crystal's structure or ground state is in some doubt; see the notes after the results.", "values": {"anisotropy_constant_MJ_per_m3": null, "spin_magnetisation_T": 0.14, "orbital_moments_μB": {"spins along a": {"Pd": 0.027}}}, "structure": {"cell": {"a": 3.964}, "sites": [["Pd", "3c", 0, 0.5, 0.5], ["Au", "1a", 0, 0, 0]], "relaxed_in": "r²SCAN", "starting_structure": "a calculated one from the Materials Project"}, "ground_state": {"method": "r²SCAN", "program": "dft", "energy_above_hull_meV_per_atom": 0, "magnetic_order": "ferromagnetic", "kind_of_order_is_decided_in_this_method": false}, "notes_on_the_results": {"notes": ["Spin–orbit coupling is added to the collinear state by second variation. In r²SCAN the spin moments within atomic spheres are Pd 0.26 μB.", "The crystal and its order are cubic, so to second order in the coupling no direction is favoured. The fourth-order constant that is left isn't calculated. In a metal it is usually some hundredths of a MJ/m³, but can be much more where an atom has a large orbital moment.", "The remaining notes are on the crystal's structure and ground state.", "The magnetic order is undecided, since the lowest states are too close to rank with confidence. DFT often gives a metal weak moments that the real one lacks, so this one's may not be real.", "The moments vanish in a run with spin–orbit coupling, so the magnetic order that is given may exist only without it."]}, "run_times": {"this_property": ["r²SCAN single point with force-theorem magnetic anisotropy (4 atoms, 686 k-points, spin-polarised): 17 s on 4 vCPUs (AMD EPYC)."]}}